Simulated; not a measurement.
{"formula": "LiTl2VCl6", "space_group": "C2/m", "property": "effective masses", "method": {"name": "r²SCAN+U+rVV10 without spin–orbit coupling or phonons, as the bare bands' conductivity masses, averaged over each edge's carriers at 300 K", "program": "The DFT code and BoltzTraP2 26.3.1"}, "notes": ["A carrier's mass is the harmonic mean over directions.", "The distance to the next band is the least at one k-point, among the states within 0.1 eV of the edge.", "The moments are held in their order, which a real crystal may have lost at 300 K. Another order, even of nearly the same energy, can halve or double a heavy mass.", "Values are capped at 50 mₑ. A heavier mass is only rough, and the interpolation's noise can make it far too light.", "These masses can depend strongly on the U, and with the same U two codes differed by a quarter in one of our tests. Real carriers in such a crystal may hop as small polarons, which are left out.", "The remaining notes are on the crystal's structure and ground state.", "In our tests on five chlorides and bromides, the gap in r²SCAN with a U was up to 1.5 eV too narrow.", "r²SCAN+U+rVV10 can choose the wrong magnetic order, or give one to a crystal that really has none.", "With a U, an order of the d orbitals can distort a crystal far more than it really does."], "caution": "Some of these results are doubtful; see the notes after them.", "values": {"electron_mass_mₑ": 10, "electron_masses_by_direction_mₑ": {"along b": 3.8, "at 4° from [101]": 49, "at 31° from c": "over 50"}, "electron_density_of_states_mass_mₑ": 8.0, "effective_density_of_conduction_states_at_300_K_per_cm3": 5.6e+20, "distance_to_the_next_conduction_band_of_its_spin_eV": 1.17, "hole_mass_mₑ": 5.4, "hole_masses_by_direction_mₑ": {"along b": 1.9, "at 17° from c": 32, "at 17° from the normal to the bc plane": "over 50"}, "hole_density_of_states_mass_mₑ": 8.7, "effective_density_of_valence_states_at_300_K_per_cm3": 6.4e+20, "distance_to_the_next_valence_band_of_its_spin_eV": 0.05}, "structure": {"cell": {"a": 11.866, "b": 6.82, "c": 5.924, "beta": 90.27}, "sites": [["Li", "2a", 0, 0, 0], ["Tl", "4i", 0.3318, 0, 0.7224], ["V", "2c", 0, 0, 0.5], ["Cl", "4i", 0.1633, 0, 0.2639], ["Cl", "8j", 0.0811, 0.2452, 0.7354]], "relaxed_in": "r²SCAN+U+rVV10 (U = 1 eV on V)", "starting_structure": "a calculated one, made by putting other elements into a structure from the Materials Project or the Crystallography Open Database and relaxing it with the learned potential PET-OMat"}, "ground_state": {"method": "r²SCAN+U+rVV10", "program": "dft", "energy_above_hull_meV_per_atom": 0, "magnetic_order": "antiferromagnetic"}, "notes_on_the_results": {"notes": ["Electrons: 3.84 mₑ along b, 49.0 at 4° from [101] and 82 at 31° from c, with a harmonic mean of 10.2. Their density-of-states mass, with all bands and valleys, is 7.97 mₑ. At the edge's own wavevector, the next band of its spin lies 1.18 eV higher. Among the states within 0.1 eV of the edge, that vertical distance falls to about 1.17 eV.", "Holes: 1.94 mₑ along b, 32.4 at 17° from c and 87 at 17° from the normal to the bc plane, with a harmonic mean of 5.38. Their density-of-states mass, with all bands and valleys, is 8.68 mₑ. At the edge's own wavevector, the next band of its spin lies 0.09 eV lower. Among the states within 0.1 eV of the edge, that vertical distance falls to about 0.05 eV.", "The gap of these bands, 1.49 eV, is well under HSE06's, 2.84, but HSE06 can overstate the gaps of such compounds, so either may be the nearer.", "The magnetic cell is twice as large as the crystal's primitive cell. That folds the bands, so the next band can be the same one, brought from another wavevector.", "The remaining notes are on the crystal's structure and ground state.", "The crystal's structure is within 0.1 Å of space group P-3m1.", "The crystal's relaxation began in space group P-3m1 with 10 atoms in the primitive cell, and didn't keep that symmetry."], "on_the_method": {"known_error": "We have no test on magnets or on bands as narrow as its electrons' and holes', whose masses depend strongly on the functional and the U, and whose real carriers often hop as small polarons."}}, "run_times": {"this_property": ["r²SCAN+U+rVV10 single point with band energies, 6 runs (20 atoms, 96 k-points, spin-polarised): from 21 s (bands at 1 k-point) to 90 s (bands at 320 k-points) on 16 vCPUs, summing to 5.1 min.", "BoltzTraP2, band interpolation and Boltzmann transport (20 atoms, 6 bands, 184 irreducible k-points): 3 s on 4 vCPUs (AMD EPYC).", "Together these used 82 vCPU-minutes."]}}